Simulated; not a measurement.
{"series": "Knocking Ti off bare anatase TiO₂(101), from atom 132", "what_changes": "the kick's angle from the normal, at one azimuth", "about": "These values are gathered from the members' own records, and the series may have further members that aren't given here. A pair of members is compared in the methods that have both. The methods disagree on it if two put it in opposite orders, each by more than any stated margin, and it's otherwise too close to tell if one is within that margin. Signs are counted likewise. A percentage is null where the mean size is within the margin. Agreement between methods doesn't show that they're right.", "quantities": [{"quantity": "the frozen removal energy, in eV", "methods_and_checks": ["In VASP, on few k-points. The energy to take the kicked atoms far away with every atom frozen, theirs and the slab's, as single points on the r²SCAN structure. The slab and the free atoms are each neutral, and each the lowest that a few starting spins led to. The other methods start from r²SCAN's electronic states, and only rVV10 has long-range dispersion. Nothing relaxes, so it's more than a desorption energy. It can't be measured."], "members": [{"member": "0°", "r²SCAN": 21.23, "r²SCAN+rVV10": 21.47, "PBEsol": 21.92, "RPBE": 19.85, "HSE06": 21.1}, {"member": "25°", "r²SCAN": 21.23, "r²SCAN+rVV10": 21.47, "PBEsol": 21.92, "RPBE": 19.85, "HSE06": 21.1}, {"member": "50°", "r²SCAN": 21.23, "r²SCAN+rVV10": 21.47, "PBEsol": 21.92, "RPBE": 19.85, "HSE06": 21.1}], "agreement": {"margin": 0.1, "all methods": {"on_each_member's_sign": {"agree": 3, "disagree": 0}, "on_each_pair's_order": {"agree": 0, "disagree": 0, "too_close_to_tell": 3}}, "r²SCAN+rVV10 against r²SCAN": {"on_each_member's_sign": {"agree": 3, "disagree": 0}, "on_each_pair's_order": {"agree": 0, "disagree": 0, "too_close_to_tell": 3}, "mean_difference": 0.24, "mean_absolute_difference_as_percent_of_the_mean_size": 1.1, "mean_absolute_difference_in_changes_between_members_as_percent_of_their_mean_size": null}, "PBEsol against r²SCAN": {"on_each_member's_sign": {"agree": 3, "disagree": 0}, "on_each_pair's_order": {"agree": 0, "disagree": 0, "too_close_to_tell": 3}, "mean_difference": 0.69, "mean_absolute_difference_as_percent_of_the_mean_size": 3.3, "mean_absolute_difference_in_changes_between_members_as_percent_of_their_mean_size": null}, "RPBE against r²SCAN": {"on_each_member's_sign": {"agree": 3, "disagree": 0}, "on_each_pair's_order": {"agree": 0, "disagree": 0, "too_close_to_tell": 3}, "mean_difference": -1.38, "mean_absolute_difference_as_percent_of_the_mean_size": 6.5, "mean_absolute_difference_in_changes_between_members_as_percent_of_their_mean_size": null}, "HSE06 against r²SCAN": {"on_each_member's_sign": {"agree": 3, "disagree": 0}, "on_each_pair's_order": {"agree": 0, "disagree": 0, "too_close_to_tell": 3}, "mean_difference": -0.13, "mean_absolute_difference_as_percent_of_the_mean_size": 0.6, "mean_absolute_difference_in_changes_between_members_as_percent_of_their_mean_size": null}}}]}